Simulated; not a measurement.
{"material": "amorphous Al₂O₃", "defect": "interstitial Ni", "method": "These results are calculated by density functional theory, in the hybrid HSE06 unless a key names another functional. The film is modelled by 6 periodic cells, with no surface, which were chosen from 8 for a low energy and a wide gap. First the learned potential PET-MAD-S 1.6 quenched them from the melt at about 60 K/ps, with springs to keep hot anions from pairing. r²SCAN then aged each by keeping whichever of over 100 local disturbances lowered it, and r²SCAN+rVV10 relaxed it to zero stress. Plain r²SCAN then relaxed its atoms once more. Each site is a random hollow of a cell. The film only relaxes about the defect, and isn't melted or annealed with it, so an impurity that was there during growth may be bonded otherwise. The search can move the defect by a bond or more, and to another place at each charge. Our plane-wave PAW DFT code relaxed each charge at fixed volume and spin, first in r²SCAN (500 eV) from distorted starts and from the neighbouring charges' structures, and then in HSE06 (450 eV) from the best of those, at the k-point (¼, ¼, ¼), with Γ too for the band edges. Spin–orbit coupling and zero-point motion are left out. Charged cells have Kumagai and Oba's correction, and vertical levels that of Gake et al., both in our own code, with the film's dielectric constants from perturbation theory in r²SCAN, at Γ in one to three of its cells.", "known_error": "In our tests, mostly on vacancies, H and main-group guests in oxides and nitrides, a site's thermodynamic level in HSE06 moved by 0.05 eV in VASP at the same structures (root mean square), by 0.2 in a cell four times as large, and by 0.2 with 60% more starts, which moved a mean of six sites by 0.1. Most hardly moved, and a few by 1 eV or more. Those starts moved HSE06's vertical levels by 0.4 eV, and formation energies in both HSE06 and r²SCAN by 0.2, apart from two sites in Si₃N₄. Where we compared them, HSE06's gaps of such cells lay from about 1.5 eV under measured ones (SiO₂ and AlN) to about 1 over (Nb₂O₅), so whether a level near an edge is in a real film's gap isn't settled.", "check_against_measurements": "In HSE06, eleven vertical levels in amorphous oxides were 0.9 eV from measured absorption, photoemission and detrapping energies (root mean square), which misses our bar of 0.6, though an absorption also has the attraction that these leave out. The error in a change was 1.2 eV, against 2.1 for predicting none. HSE06's thermodynamic levels in two silicate glasses failed against redox potentials in melts: under 80% of pairs were in order, and changes were worse than predicting none. A melt compensates each charge and these cells don't, and the errors follow the defect's charge, by about 1 eV for each unit.", "definitions": "A level is the Fermi level at which two relaxed charges are equal in energy, whatever barrier lies between them. A vertical level keeps the atoms of its first charge, and has no attraction between electron and hole. Each method's edges are its own highest filled and lowest empty levels of the same cell with nothing added. They can be tail states, and they and the film's own traps can lie on the miscoordinated atoms that a fast quench leaves. U is the level at which a charge gains an electron less that at which it loses one. It is given only at sites where every carrier is on or beside the defect, and the spin on the Ni changes in both steps with no bond between anions made or broken, so its mean needn't be the difference of the mean levels. A carrier counts as spread if under about half of it lies in a sphere of 15 atoms' volume. So small a cell can't hold a shallow, hydrogen-like state. A state with no unpaired electron is spin-restricted. Each method has its own state of each charge, which is the lowest that it found, except that one with a spread carrier has to be 0.7 eV lower to count, and one with a carrier trapped elsewhere 0.5 eV. Charges that weren't tried can be lower, as the film itself can trap further carriers. A bond is any contact within 0.45 Å of the covalent radii's sum that no third atom bridges at over 80°. Formation energies have the Fermi level at the method's own valence edge, and exchange atoms with fcc Ni. They leave out what the glass itself gained, where undoing the defect shows a gain. If the Ni held all the change, its formal valence would be the charge. An atom's spin or share is that in its Voronoi cell.", "charges_tried": ["+3", "+2", "+1", "0"], "charges_left_out_as_too_large_for_the_cell": ["+4"], "site": "4 of 6", "place_angstrom": [0.13, 1.6, 4.95], "the_host_cells_atoms_by_number_of_bonds_in_r2scan": {"Al": {"4": 21, "5": 19, "6": 4}, "O": {"2": 3, "3": 55, "4": 8}}, "structure_before_relaxing_made_from_the_r2scan_host": {"lattice_angstrom": [[10.424, -0.027, -0.093], [-0.027, 10.313, 0.183], [-0.093, 0.183, 10.787]], "positions_angstrom": {"Al1": [9.85, 7.89, 7.23], "Al2": [8.38, 10.27, 3.46], "Al3": [8.18, 6.14, 5.24], "Al4": [0.93, 5.05, 7.98], "Al5": [5.69, 5.9, 3.45], "Al6": [1.79, 2.8, 6.66], "Al7": [2.08, 7.62, 9.2], "Al8": [0.08, 8.21, 1.06], "Al9": [9.79, 3.28, 1.02], "Al10": [8.71, 2.98, 4.95], "Al11": [10.12, 2.55, 9.22], "Al12": [8.47, 6.77, 2.45], "Al13": [10.08, 0.54, 0.66], "Al14": [3.24, 4.98, 10.33], "Al15": [7.33, 9.26, 1.21], "Al16": [2.07, 2.69, 1.3], "Al17": [3.7, 8.1, 3.71], "Al18": [0.57, 10.31, 8.27], "Al19": [4.55, 8.71, 7.82], "Al20": [1.11, 3.77, 4.0], "Al21": [7.0, 4.53, 1.14], "Al22": [7.27, 2.22, 7.83], "Al23": [0.56, 6.94, 4.16], "Al24": [3.09, 0.66, 7.78], "Al25": [1.94, 8.87, 6.0], "Al26": [5.42, 0.74, 9.89], "Al27": [2.8, 9.81, 0.2], "Al28": [8.32, 0.25, 6.35], "Al29": [4.83, 7.76, 10.85], "Al30": [5.78, 5.76, 9.36], "Al31": [1.36, 9.85, 2.83], "Al32": [8.49, 5.01, 8.98], "Al33": [4.83, 2.98, 2.82], "Al34": [5.96, 4.3, 5.68], "Al35": [7.58, 2.14, 2.01], "Al36": [8.29, 9.9, 9.42], "Al37": [4.92, 10.07, 2.38], "Al38": [0.58, 5.84, 0.12], "Al39": [6.44, 8.54, 5.09], "Al40": [7.16, 7.53, 7.83], "Al41": [3.32, 6.19, 6.44], "Al42": [2.79, 5.4, 2.52], "Al43": [4.75, 3.17, 8.2], "Al44": [2.83, 1.24, 3.98], "O45": [5.56, 4.17, 3.92], "O46": [1.97, 10.01, 4.57], "O47": [4.52, 1.31, 3.33], "O48": [7.72, 4.46, 5.35], "O49": [6.88, 5.97, 2.14], "O50": [10.33, 3.52, 5.09], "O51": [4.58, 10.24, 8.76], "O52": [5.96, 8.41, 6.79], "O53": [3.22, 9.2, 2.4], "O54": [8.24, 1.85, 3.64], "O55": [3.39, 2.39, 7.51], "O56": [9.81, 0.73, 9.14], "O57": [4.82, 5.53, 5.99], "O58": [9.09, 9.28, 0.43], "O59": [5.7, 8.5, 1.32], "O60": [8.51, 8.28, 8.72], "O61": [3.24, 8.37, 10.4], "O62": [0.69, 3.5, 2.28], "O63": [7.19, 5.14, 10.3], "O64": [3.4, 7.29, 7.88], "O65": [0.7, 7.7, 10.39], "O66": [2.95, 3.34, 10.73], "O67": [8.33, 1.98, 6.3], "O68": [3.35, 9.64, 6.79], "O69": [8.52, 3.22, 8.68], "O70": [0.81, 8.07, 2.81], "O71": [9.85, 5.92, 7.98], "O72": [3.28, 3.71, 2.51], "O73": [7.43, 0.41, 7.87], "O74": [9.67, 6.57, 1.18], "O75": [8.33, 7.39, 6.39], "O76": [7.07, 5.76, 8.03], "O77": [0.75, 3.31, 8.11], "O78": [4.43, 4.73, 8.86], "O79": [4.77, 5.8, 0.14], "O80": [2.07, 4.93, 6.65], "O81": [6.86, 10.19, 10.44], "O82": [9.73, 9.74, 6.96], "O83": [2.08, 0.24, 9.22], "O84": [9.32, 6.28, 3.92], "O85": [8.41, 3.87, 1.92], "O86": [2.13, 5.55, 0.95], "O87": [8.74, 1.76, 0.73], "O88": [8.11, 8.49, 2.66], "O89": [1.13, 9.77, 0.95], "O90": [5.97, 3.09, 6.9], "O91": [7.7, 9.79, 5.05], "O92": [1.84, 5.76, 9.33], "O93": [1.09, 8.53, 7.98], "O94": [2.3, 2.68, 4.87], "O95": [6.9, 0.36, 2.12], "O96": [0.58, 2.12, 0.19], "O97": [2.08, 1.26, 2.37], "O98": [9.89, 4.59, 10.34], "O99": [0.5, 7.74, 5.73], "O100": [5.18, 9.02, 3.98], "O101": [2.96, 7.53, 5.2], "O102": [1.43, 1.04, 6.93], "O103": [5.89, 2.27, 9.2], "O104": [5.72, 7.63, 9.23], "O105": [1.58, 5.5, 3.81], "O106": [10.02, 0.15, 2.51], "O107": [4.37, 0.39, 0.47], "O108": [6.69, 6.85, 4.54], "O109": [6.06, 3.04, 1.57], "O110": [4.11, 6.49, 2.99], "Ni111": [0.13, 1.6, 4.95]}}, "gap_in_hse06_ev": 5.44, "gap_in_r2scan_ev": 4.34, "levels": [{"charges": "+3/+2", "above_valence_edge_in_hse06_ev": -0.2, "below_conduction_edge_in_hse06_ev": 5.64, "above_valence_edge_in_r2scan_ev": -0.54, "notes_on_hse06": ["Here it lies below the valence edge, so charge +3 is at best metastable."]}, {"charges": "+2/+1", "above_valence_edge_in_hse06_ev": 2.57, "below_conduction_edge_in_hse06_ev": 2.87, "above_valence_edge_in_r2scan_ev": 1.66}, {"charges": "+1/0", "above_valence_edge_in_hse06_ev": 4.63, "below_conduction_edge_in_hse06_ev": 0.81, "above_valence_edge_in_r2scan_ev": 3.35}], "vertical_levels": [{"from_charge": "+3", "to_charge": "+2", "above_valence_edge_in_hse06_ev": 1.37, "below_conduction_edge_in_hse06_ev": 4.07}, {"from_charge": "+2", "to_charge": "+1", "above_valence_edge_in_hse06_ev": 4.04, "below_conduction_edge_in_hse06_ev": 1.4}, {"from_charge": "+1", "to_charge": "+2", "above_valence_edge_in_hse06_ev": 1.03, "below_conduction_edge_in_hse06_ev": 4.41}, {"from_charge": "0", "to_charge": "+1", "above_valence_edge_in_hse06_ev": 2.14, "below_conduction_edge_in_hse06_ev": 3.29}], "u_by_charge_in_hse06_ev": {"+2": 2.77, "+1": 2.06}, "states_in_hse06": [{"charge": "+3", "unpaired_electrons": 1, "carriers": "on or beside the defect", "formation_energy_in_r2scan_ev": -1.55, "correction_included_in_hse06_ev": 2.44, "bonds_of_the_added_Ni": "O at 1.82, O at 1.83, O at 1.85, O at 1.88 Å", "atoms_with_most_spin": [{"atom": "Ni111", "spin": 1.0}], "other_minima": [{"uncorrected_energy_over_this_in_hse06_ev": -0.14, "unpaired_electrons": 3, "carriers": "some trapped elsewhere in the film"}], "unpaired_electrons_tried_in_either_method": [1, 3], "starts": {"HSE06": 3, "r²SCAN": 25}, "largest_force_ev_per_angstrom": 0.038, "relaxed_positions_of_atoms_that_moved_over_0.15_angstrom": {"Al1": [9.82, 7.73, 7.28], "Al2": [8.32, 10.26, 3.6], "Al6": [1.82, 2.94, 6.59], "Al11": [10.12, 2.75, 9.18], "Al13": [10.16, 0.51, 0.18], "Al25": [2.14, 8.38, 6.46], "Al41": [3.38, 6.06, 6.38], "Al44": [2.91, 1.36, 3.88], "O46": [2.01, 10.19, 4.66], "O50": [10.36, 3.37, 5.06], "O60": [8.52, 8.38, 8.58], "O64": [3.19, 7.34, 7.72], "O82": [9.79, 9.93, 6.72], "O87": [8.99, 1.5, 1.06], "O91": [7.55, 9.79, 5.12], "O93": [0.97, 8.56, 8.08], "O99": [0.59, 7.58, 5.89], "O102": [1.32, 1.07, 6.81], "O106": [10.17, -0.02, 3.59], "Ni111": [0.5, 0.38, 5.3]}}, {"charge": "+2", "unpaired_electrons": 2, "carriers": "on or beside the defect", "lowest_of_the_charges_tried_at_fermi_levels": "below 2.57 eV", "formation_energy_in_r2scan_ev": -2.09, "correction_included_in_hse06_ev": 1.26, "bonds_of_the_added_Ni": "O at 1.97, O at 1.99, O at 2.04, O at 2.05 Å", "atoms_with_most_spin": [{"atom": "Ni111", "spin": 1.75}], "other_minima": [{"uncorrected_energy_over_this_in_hse06_ev": 0.64, "unpaired_electrons": 0}], "unpaired_electrons_tried_in_either_method": [0, 2], "starts": {"HSE06": 2, "r²SCAN": 18}, "largest_force_ev_per_angstrom": 0.043, "relaxed_positions_of_atoms_that_moved_over_0.15_angstrom": {"Al11": [10.14, 2.75, 9.19], "Al13": [10.14, 0.53, 0.2], "Al25": [2.07, 8.7, 6.1], "O50": [10.33, 3.26, 4.99], "O82": [9.76, 9.86, 6.78], "O87": [8.93, 1.58, 0.94], "O91": [7.55, 9.79, 5.09], "O106": [10.11, 0.08, 3.4], "Ni111": [0.37, 0.65, 5.26]}}, {"charge": "+1", "unpaired_electrons": 1, "carriers": "on or beside the defect", "lowest_of_the_charges_tried_at_fermi_levels": "above 2.57 eV and below 4.63 eV", "formation_energy_in_r2scan_ev": -0.43, "correction_included_in_hse06_ev": 0.43, "bonds_of_the_added_Ni": "O at 2.01, O at 2.03, O at 2.03, O at 2.18, Al at 2.52 Å", "atoms_with_most_spin": [{"atom": "Ni111", "spin": 0.95}], "other_minima": [{"uncorrected_energy_over_this_in_hse06_ev": 0.1, "unpaired_electrons": 1}], "unpaired_electrons_tried_in_either_method": [1, 3], "starts": {"HSE06": 2, "r²SCAN": 18}, "largest_force_ev_per_angstrom": 0.016, "relaxed_positions_of_atoms_that_moved_over_0.15_angstrom": {"Al11": [10.12, 2.72, 9.19], "Al13": [10.15, 0.52, 0.21], "O46": [2.21, 9.96, 4.54], "O87": [8.94, 1.58, 0.96], "O91": [7.56, 9.79, 5.1], "O106": [10.16, -0.02, 3.36], "Ni111": [0.39, 0.28, 5.33]}}, {"charge": "0", "unpaired_electrons": 0, "carriers": "on or beside the defect", "lowest_of_the_charges_tried_at_fermi_levels": "above 4.63 eV", "formation_energy_in_r2scan_ev": 2.93, "bonds_of_the_added_Ni": "O at 1.86, O at 1.94, O at 2.15, Al at 2.40, Al at 2.49 Å", "other_minima": [{"uncorrected_energy_over_this_in_hse06_ev": 0.12, "unpaired_electrons": 2}, {"uncorrected_energy_over_this_in_hse06_ev": 0.18, "unpaired_electrons": 0}], "unpaired_electrons_tried_in_either_method": [0, 2], "starts": {"HSE06": 3, "r²SCAN": 19}, "largest_force_ev_per_angstrom": 0.017, "relaxed_positions_of_atoms_that_moved_over_0.15_angstrom": {"Al2": [8.86, 10.17, 3.78], "O95": [6.71, 0.41, 2.02], "O99": [0.56, 7.57, 5.84], "O106": [10.14, 0.18, 2.36], "Ni111": [0.29, 0.08, 5.37]}}]}